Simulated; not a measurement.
{"formula": "Mg7Sn", "space_group": "I4/mmm", "property": "Mössbauer parameters", "of": {"nucleus": "119Sn"}, "method": {"name": "r²SCAN", "program": "dft", "known_error": "In our tests its isomer shifts missed 27 measured ones by 0.12 mm/s on average, and its splittings were typically a quarter off, and too large for tin(II)."}, "notes": ["The parameters are for atoms at rest. Velocities are for the γ ray of 23.87 keV. The splitting has the sign of eQVzz, for the excited level's tabulated quadrupole moment Q of −132 mb (Stone, IAEA, INDC(NDS)-0833, 2021).", "The isomer shift is against CaSnO₃ or SnO₂, from the density at the nucleus by a straight line that is fitted to the measured shifts of 27 sites. How well it ranks similar crystals hasn't been tested.", "Spin–orbit coupling is left out, which can move the gradients at and beside Sn. In our tests it moved some heavy elements' by next to nothing, and Bi's in Bi₂Se₃ by over half."], "structure": {"cell": {"a": 4.476, "c": 17.97}, "sites": [["Mg", "2a", 0, 0, 0], ["Mg", "4e", 0, 0, 0.2479], ["Mg", "8g", 0, 0.5, 0.1243], ["Sn", "2b", 0, 0, 0.5]], "relaxed_in": "r²SCAN", "starting_structure": "a calculated one from the Alexandria database"}, "values": {"sites": {"Sn": {"isomer_shift_mm_per_s": 2.08, "quadrupole_splitting_mm_per_s": -0.29, "Vzz_1e21_V_per_m2": 3.55, "asymmetry": 0, "Vzz_axis": "along c"}}}, "ground_state": {"method": "r²SCAN", "program": "dft", "energy_above_hull_meV_per_atom": 42, "magnetic_order": "none"}, "notes_on_the_results": {"notes": ["By Löwdin's projections, Sn's valence shell holds 1.82 s and 4.26 p electrons, of which the p orbital along the axis of Vzz holds 1.41 electrons, and the two across it 1.43 each on average. These counts move charge from anions to cations, so they compare only between sites with like neighbours, and to about 0.03 electron. In our tests an imbalance of under 0.2 electron followed the gradient poorly. In a few test crystals an s electron was worth about +3.6 mm/s of shift, and a p electron −0.4."]}, "run_times": {"this_property": ["r²SCAN single point with electric field gradients (8 atoms, 2,352 k-points): 7 s on 16 vCPUs (AMD EPYC).", "r²SCAN single point with electric field gradients (8 atoms, 1,125 k-points): 13 s on 4 vCPUs (AMD EPYC).", "r²SCAN single point (8 atoms, 512 k-points): 13 s on 4 vCPUs (AMD EPYC).", "Together these used 3.6 vCPU-minutes."]}}